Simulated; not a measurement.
{"formula": "BaEr2ZnO5", "space_group": "Pnma", "property": "the electronic and static permittivities, Born charges and optical vibrations at Γ", "method": {"name": "the dielectric response, starting from the crystal as relaxed in PBE+D3", "program": "our DFT code", "run_in": "PBE+D3", "as_run": ["Our DFT code calculated the response to a field and the vibrations at Γ by perturbation theory in PBE+D3, for the relaxed crystal."], "by_quantity": ["birefringence: PBE+D3, of the electrons alone, at long wavelengths; in size", "refractive index: PBE+D3, of the electrons alone, at long wavelengths"], "in_general": "Perturbation theory gives the electronic permittivity and, except in most magnets, the Born charges. Where it can't take the ground state's functional, another stands in. Harmonic vibrations give the ions' part. Against measurements, r²SCAN's electronic permittivity was typically 5% off (HSE06's 2%), at worst 31% high or 66% low, and the top frequency 3%. Across 120 crystals, r²SCAN's static permittivity was typically 4% off below 20, and 21% above. Our DFT code gives the electrons' response and force constants. A repeat uses VASP. Our own scripts take slopes where runs give only forces or Berry phases, impose symmetry and sum rules, find the modes, and apply Gonze and Lee's formulas.", "caveats": ["Our PAW files hold the 4f electrons of Er in the core, as those of a trivalent ion, so its 4f moments and levels are left out unless a method treats that shell by name."]}, "notes": ["Our DFT code calculated the response to a field and the vibrations at Γ by perturbation theory in PBE+D3, for the relaxed crystal."], "structure": {"cell": {"a": 12.236, "b": 5.671, "c": 7.017}, "sites": [["Ba", "4c", 0.1007, 0.25, 0.0784], ["Er", "4c", 0.2078, 0.25, 0.6206], ["Er", "4c", 0.4256, 0.25, 0.9009], ["Zn", "4c", 0.3493, 0.25, 0.3087], ["O", "4c", 0.3996, 0.25, 0.5772], ["O", "8d", 0.0654, 0.5007, 0.6643], ["O", "8d", 0.2242, -0.0003, 0.3605]], "relaxed_in": "PBE+D3", "starting_structure": "a measured one from the Crystallography Open Database"}, "values": {"electronic_permittivity": 4.53, "static_permittivity": 20.2, "refractive_index": 2.128, "birefringence": 0.023, "lowest_optical_vibration_at_Γ_in_cm⁻¹": 52, "highest_vibration_at_Γ_without_the_longitudinal_shift_in_cm⁻¹": 601, "highest_vibration_at_Γ_with_the_longitudinal_shift_in_cm⁻¹": 601}, "notes_on_the_results": {"notes": ["Electronic permittivity ε∞, with the ions held: 4.57 along a, 4.54 along b and 4.47 along c, with a mean of 4.53. Well below the gap and above the vibrations, the mean gives a refractive index of 2.128, and the birefringence is 0.023.", "Born charges in e, as means over directions, with their range over an element's sites: Ba +2.82, Er +3.68 to +3.82, Zn +2.07, O −2.51 to −2.44.", "Static permittivity, with the ions free and the cell held: 19.0 along a, 22.0 along b and 19.4 along c, with a mean of 20.2. Of the 15.6 that the ions add to the mean, 2.01 comes from the vibration at 211 cm⁻¹ (kinetic energy 87% O and 12% Zn), 1.95 from that at 265 cm⁻¹ (77% O and 13% Er) and 1.87 from that at 287 cm⁻¹ (79% O and 16% Zn). The lowest vibration that adds 0.1 or more is at 71 cm⁻¹ (69% Ba and 26% Er), and adds 0.21. The polar vibrations' mean frequency, weighted by what each adds and taken over inverse squares, is 160 cm⁻¹.", "Optical vibrations at Γ, without the longitudinal shift, run from 52 to 601 cm⁻¹, and number 105. The lowest one's kinetic energy is 53% Er, 20% Ba and 18% O, and the highest one's 99% O. With the field that a long polar wave brings, the polar vibrations reach 599 cm⁻¹ at most, so the highest frequency is still the 601 of one that isn't polar."]}, "run_times": {"this_calculation": ["Our DFT code, PBE+D3 DFPT Γ-point phonons, permittivity and Born charges with their ground state (36 atoms, 24 k-points, 192-point k-mesh for the field's response in a reduced basis): 17 min on 16 vCPUs (AMD EPYC)."]}}